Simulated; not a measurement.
{"formula": "BaAu2SnGe", "space_group": "P4/nmm", "property": "plasma frequency and Fermi velocity", "method": {"name": "r²SCAN", "program": "The DFT code and BoltzTraP2 26.3.1", "known_error": "In our tests on 28 metals, its plasma frequencies missed the measured ones by 13% in the median and were mostly too high, most of all in the magnets Fe and FeSn, at 1.7 and 2.6 times the measured."}, "notes": ["BoltzTraP2 interpolated the bands from 1365 irreducible k-points. The sums over the Fermi surface are at 300 K, without spin–orbit coupling. The plasma frequency is Drude's, unscreened. All electrons are taken to have one mean free path λ, which isn't calculated. Correlations that make electrons heavier are left out."], "values": {"plasma_frequency_eV": 4.42, "rms_fermi_velocity_1e5_m_per_s": 6.46, "resistivity_times_mean_free_path_1e-16_ohm_m2": 17.5, "lowest_plasma_frequency_eV": 2.69, "highest_plasma_frequency_eV": 5.07, "resistivity_times_mean_free_path_along_best_axis_1e-16_ohm_m2": 13.2, "resistivity_times_mean_free_path_along_worst_axis_1e-16_ohm_m2": 50.7}, "structure": {"origin_choice": 2, "cell": {"a": 4.764, "c": 10.833}, "sites": [["Ba", "2c", 0.25, 0.25, 0.2575], ["Au", "2a", 0.75, 0.25, 0], ["Au", "2c", 0.25, 0.25, 0.6088], ["Sn", "2c", 0.25, 0.25, 0.8673], ["Ge", "2b", 0.75, 0.25, 0.5]], "relaxed_in": "r²SCAN", "starting_structure": "a calculated one from the Open Quantum Materials Database"}, "ground_state": {"method": "r²SCAN", "program": "dft", "energy_above_hull_meV_per_atom": 7, "magnetic_order": "none"}, "notes_on_the_results": {"notes": ["The plasma frequency is 5.07 eV in the ab plane and 2.69 along c, with a root mean square of 4.42. On their own k-mesh, these sums have 0.44 states per eV and atom at the Fermi level.", "The resistivity times λ is 13.2 × 10⁻¹⁶ Ω m² in the ab plane and 50.7 along c, with a harmonic mean of 17.5."]}, "run_times": {"this_property": ["r²SCAN single point with band energies (10 atoms, 192 k-points, bands at 40 k-points): 26 s on 4 vCPUs (Intel Xeon).", "r²SCAN single point with band energies, 8 runs (10 atoms, 192 k-points): from 9 s (bands at 228 k-points) to 79 s (bands at 320 k-points) on 16 vCPUs, summing to 4.9 min.", "BoltzTraP2, band interpolation and Boltzmann transport, 5 runs (10 atoms, 5 bands): from 4 s (40 irreducible k-points) to 14 s (1,365 irreducible k-points) on 4 vCPUs (AMD EPYC), summing to 38 s.", "Together these used 83 vCPU-minutes."]}}